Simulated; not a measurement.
{"material": "amorphous Hf₇₅Al₂₅ oxide", "nominal_atomic_percent": {"Al": 8.7, "Hf": 26.09, "O": 65.22}, "how_its_cells_were_made": "The learned potential PET-MAD-S 1.6 cooled 6 melts of about 100 atoms (starting temperature 4100 to 4500 K) at 90 to 99 K/ps, with its pressure corrected to DFT's, to 45% of their starting temperature, and then to 300 K in a few ps. VASP, in r²SCAN+rVV10 without spin, then relaxed each glass's atoms and volume at 0 K. Springs kept the hot anions from pairing. So fast a quench leaves more disorder than a real glass has, and the composition may really crystallise or unmix.", "cell": "Number 6 of 6. One cell's values scatter about the glass's.", "atoms_in_the_cell": {"Al": 8, "Hf": 26, "O": 64}, "structure": {"method": "A learned potential's quench, last relaxed in r²SCAN+rVV10 by our DFT code.", "cubic_cell_side_angstrom": 10.523, "positions_angstrom": {"Al": [[0.73, 7.74, 2.96], [10.45, 7.15, 5.57], [3.09, 7.87, 5.08], [1.85, 2.39, 4.54], [0.75, 10.22, 5.83], [4.99, 4.86, 1.33], [7.58, 5.71, 1.57], [9.55, 2.05, 1.54]], "Hf": [[6.24, 2.1, 1.62], [4.99, 6.81, 8.99], [9.15, 9.18, 7.82], [4.84, 2.17, 8.67], [7.07, 9.77, 5.44], [5.74, 8.15, 2.29], [0.96, 1.65, 8.85], [1.96, 7.43, 8.05], [9.2, 1.4, 4.42], [2.52, 2.75, 1.06], [2.33, 6.05, 0.53], [7.64, 6.27, 7.12], [8.58, 9.05, 2.61], [8.4, 1.67, 7.49], [0.06, 4.26, 6.96], [3.6, 10.03, 10.21], [2.35, 5.16, 3.84], [5.29, 2.04, 4.77], [8.13, 4.32, 4.45], [3.57, 10.5, 6.56], [4.66, 5.03, 6.41], [0.82, 10.22, 1.17], [9.45, 7.26, 10.39], [7.99, 4.03, 9.59], [6.95, 10.03, 10.02], [3.47, 10.19, 3.24]], "O": [[4.35, 10.43, 8.42], [9.25, 2.92, 5.88], [1.25, 3.97, 5.18], [10.27, 8.4, 1.47], [6.83, 5.77, 9.08], [6.68, 3.03, 3.5], [4.33, 9.32, 1.43], [5.88, 6.18, 2.11], [3.6, 6.16, 5.11], [3.47, 5.24, 2.2], [0.65, 1.09, 4.63], [7.89, 0.07, 3.8], [1.47, 3.17, 7.74], [6.67, 4.21, 0.87], [1.78, 4.28, 0.07], [4.2, 8.3, 3.69], [0.51, 1.83, 0.55], [8.08, 2.09, 0.62], [6.94, 2.48, 8.63], [6.97, 8.38, 3.83], [8.95, 5.35, 0.33], [8.39, 5.52, 3.06], [8.72, 4.73, 7.83], [8.85, 9.25, 9.92], [7.86, 7.5, 1.33], [6.68, 4.81, 5.81], [9.73, 0.38, 2.25], [9.89, 0.5, 8.36], [9.07, 7.25, 8.43], [0.38, 8.6, 6.71], [9.88, 8.23, 4.06], [5.15, 10.19, 5.26], [0.78, 6.15, 6.97], [4.29, 5.69, 10.47], [5.65, 6.78, 7.05], [9.36, 10.52, 6.01], [2.99, 1.77, 9.7], [3.31, 6.05, 7.93], [2.29, 9.56, 4.96], [4.17, 3.73, 4.88], [0.88, 6.96, 9.86], [1.45, 7.05, 4.54], [5.85, 8.48, 9.82], [4.76, 4.02, 8.15], [3.24, 1.3, 4.68], [4.51, 3.1, 1.19], [9.65, 2.85, 8.79], [3.25, 8.0, 9.68], [4.66, 1.76, 6.76], [2.01, 3.14, 2.95], [7.0, 9.86, 1.5], [9.37, 2.9, 3.09], [2.62, 0.68, 1.58], [7.39, 10.35, 7.9], [5.12, 1.02, 2.96], [5.52, 0.97, 10.44], [7.96, 8.22, 6.41], [1.54, 10.06, 9.86], [3.26, 8.42, 6.82], [7.19, 1.44, 5.71], [1.82, 9.08, 2.5], [1.7, 0.52, 7.13], [9.23, 5.8, 5.59], [1.2, 6.19, 2.24]]}}, "density": {"method": "The volume that VASP's r²SCAN+rVV10 gave after the learned potential's quench.", "known_error": "It was 4% from the measured density (root mean square) in 45 oxide glasses and dense films.", "g_per_cm3": 8.38}, "thermal_conductivity": {"method": "Calculated by the harmonic theory of Allen and Feldman, in r²SCAN+rVV10 without spin, by our plane-wave PAW DFT code. That relaxed the cell's atoms again at its volume, to 0.003 eV/Å, and found its force constants by perturbation theory, at 500 eV and Γ. They were interpolated to 4×4×4 wavevectors, with the long-ranged forces of the Born charges. A mode's diffusivity sums its couplings to the others by the heat flux, and we gave that sum's delta function a Gaussian's standard deviation of 1.3 meV, which is four spacings of the lower half of the modes. The modes have Bose–Einstein statistics, and the structure is frozen at every temperature. Anharmonicity, the long free paths of sound waves, any electrons' heat and a film's interfaces are left out.", "known_error": "It usually reads low, and it failed its check on films. For about 55 bulk oxide glasses at room temperature, it gave a median 0.8 of the measured value, and 0.65 to 1.1 for eight in ten. About a quarter of those were measured as diffusivities, which we multiplied by our own heat capacities. For 19 oxide and nitride films the median was 0.8 too, but that range was 0.5 to 1.6, and it predicted the changes between one laboratory's films no better than assuming none. In–Zn and In–Ga–Zn oxides read 0.45 to 0.75, and no oxide of Hf or Zr could be checked. Other temperatures are nearly unchecked, and the cold values can be much lower still, as Si₃N₄'s was at 100 K.", "at_300_k_w_per_m_k": 0.852, "along_x_y_and_z_at_300_k_w_per_m_k": [0.827, 0.891, 0.839], "by_temperature_w_per_m_k": {"100 K": 0.391, "150 K": 0.553, "200 K": 0.682, "250 K": 0.78, "300 K": 0.852, "400 K": 0.945, "500 K": 0.998, "600 K": 1.03}}, "dielectric_response": {"method": "Perturbation theory in r²SCAN+rVV10 by our DFT code, on a shifted 2×2×2 mesh, with the ions' part from the harmonic modes at Γ. One soft mode can dominate that part in a cell.", "known_error": "These weren't themselves checked against measurements. In 356 oxide cells both constants were a median 2% above those of a method in VASP, whose static constant erred by about 25% against measured oxides. That one was 1.6 to 1.8 times too high for five of nine films with much La or Zr, and only 0.4 to 0.6 of the four highest measured constants, those of Nb₂O₅, SrTa₂O₆, LaLuO₃ and a bismuth borate.", "electronic_dielectric_constant": 4.08, "static_dielectric_constant": 16.0, "mean_born_charges_e": {"Al": 3.03, "Hf": 4.83, "O": -2.34}}, "run_times": ["r²SCAN+rVV10 relaxation, perturbation theory with a field and Allen–Feldman sums in our DFT code (98 atoms): 735 s on 16 vCPUs (AMD EPYC)."]}